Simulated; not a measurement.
{"formula": "Pt4Sb3As", "space_group": "P-6m2", "property": "plasma frequency and Fermi velocity", "method": {"name": "r²SCAN", "program": "The DFT code and BoltzTraP2 26.3.1", "known_error": "In our tests on 28 metals, its plasma frequencies missed the measured ones by 13% in the median and were mostly too high, most of all in the magnets Fe and FeSn, at 1.7 and 2.6 times the measured."}, "notes": ["BoltzTraP2 interpolated the bands from 260 irreducible k-points. The sums over the Fermi surface are at 300 K, without spin–orbit coupling. The plasma frequency is Drude's, unscreened. All electrons are taken to have one mean free path λ, which isn't calculated. Correlations that make electrons heavier are left out."], "values": {"plasma_frequency_eV": 5.67, "rms_fermi_velocity_1e5_m_per_s": 7.36, "resistivity_times_mean_free_path_1e-16_ohm_m2": 12.1, "lowest_plasma_frequency_eV": 5.24, "highest_plasma_frequency_eV": 5.88, "resistivity_times_mean_free_path_along_best_axis_1e-16_ohm_m2": 11.3, "resistivity_times_mean_free_path_along_worst_axis_1e-16_ohm_m2": 14.2}, "structure": {"cell": {"a": 4.113, "c": 11.017}, "sites": [["Pt", "2g", 0, 0, 0.1264], ["Pt", "2g", 0, 0, 0.3786], ["Sb", "1c", "1/3", "2/3", 0], ["Sb", "2i", "2/3", "1/3", 0.2581], ["As", "1d", "1/3", "2/3", 0.5]], "relaxed_in": "r²SCAN", "starting_structure": "a calculated one, made by putting other elements into a structure from the Materials Project or the Crystallography Open Database and relaxing it with the learned potential PET-OMat"}, "ground_state": {"method": "r²SCAN", "program": "dft", "energy_above_hull_meV_per_atom": 83, "magnetic_order": "none"}, "notes_on_the_results": {"notes": ["The plasma frequency is 5.88 eV in the ab plane and 5.24 along c, with a root mean square of 5.67. On their own k-mesh, these sums have 0.46 states per eV and atom at the Fermi level.", "The resistivity times λ is 11.3 × 10⁻¹⁶ Ω m² in the ab plane and 14.2 along c, with a harmonic mean of 12.1."]}, "run_times": {"this_property": ["r²SCAN single point with band energies, 2 runs (8 atoms, 400 k-points): 30 s (bands at 48 k-points) and 41 s (bands at 120 k-points) on 4 vCPUs (Intel Xeon).", "r²SCAN single point with band energies, 3 runs (8 atoms, 400 k-points): from 14 s (bands at 260 k-points) to 19 s (bands at 320 k-points) on 16 vCPUs (AMD EPYC), summing to 49 s.", "BoltzTraP2, band interpolation and Boltzmann transport, 3 runs (8 atoms): from 7 s (7 bands, 48 irreducible k-points) to 11 s (8 bands, 120 irreducible k-points) on 4 vCPUs (AMD EPYC), summing to 27 s.", "Together these used 20 vCPU-minutes."]}}